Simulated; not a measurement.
{"formula": "Ti2I3Br", "space_group": "Pmn2_1", "property": "band gap", "method": {"name": "HSE06, without phonons or spin–orbit coupling, but for the values that name the coupling", "program": "dft", "known_error": "In our tests on 44 magnetic insulators of 3d metals, HSE06 missed the measured gap, mostly an edge of absorption, by 0.7 eV on average, and was usually too wide."}, "notes": ["HSE06's band edges were sought on its k-mesh, at points where the ground state's bands lie at or near their edges, and where its own levels pointed to a narrower gap. So a place that symmetry doesn't fix is usually taken from those bands, and is only rough.", "HSE06 can hold up moments and open a false gap in a compound that is really a metal, as many with one d electron or a mixed valence are.", "That is with the moments along c, and is only an estimate, since a magnet's band edges may be other states in the two methods.", "Coordinates of k are in the reciprocal axes of the conventional cell.", "The remaining notes are on the crystal's structure and ground state.", "r²SCAN+U+rVV10 can choose the wrong magnetic order, or give one to a crystal that really has none."], "caution": "The crystal's structure or ground state is in some doubt; see the notes after the results.", "values": {"band_gap_eV": 2.49, "gap_type": "indirect", "valence_top_at": "zone-boundary point k = (0.5, 0, 0.5)", "conduction_bottom_at": "Γ", "least_direct_gap_eV": 2.67, "least_direct_gap_at": "near k = (0.35, 0.5, 0)", "band_gap_with_spin_orbit_eV": 2.47, "sizes_of_the_largest_moments_within_atomic_spheres_μB": {"Ti": 1.62}}, "structure": {"cell": {"a": 4.127, "b": 7.118, "c": 13.483}, "sites": [["Ti", "2a", 0, -0.0889, -0.0031], ["Ti", "2a", 0, 0.5788, 0.5], ["I", "2a", 0, 0.251, 0.3705], ["I", "2a", 0, 0.2517, 0.874], ["I", "2a", 0, 0.9204, 0.6216], ["Br", "2a", 0, 0.583, 0.1046]], "relaxed_in": "r²SCAN+U+rVV10 (U = 1.4 eV on Ti)", "starting_structure": "a calculated one, made by putting other elements into a structure from the Materials Project or the Crystallography Open Database and relaxing it with the learned potential PET-OMat"}, "ground_state": {"method": "r²SCAN+U+rVV10", "program": "dft", "energy_above_hull_meV_per_atom": 10, "band_gap_eV": 2.05, "band_gap_with_spin_orbit_eV": 2.03, "magnetic_order": "antiferromagnetic"}, "notes_on_the_results": {"notes": ["The gap with spin–orbit coupling is HSE06's, less the 0.02 eV that the coupling takes from the gap in r²SCAN+U+rVV10 on this structure.", "The remaining notes are on the crystal's structure and ground state.", "The crystal's relaxation moved far from the starting structure."]}, "run_times": {"this_property": ["HSE06 single point with band energies (12 atoms, 30 k-points, bands at 8 k-points, spin-polarised): 91 s on 16 vCPUs (AMD EPYC).", "HSE06 single point with band energies (12 atoms, 30 k-points, bands at 8 k-points, spin-polarised): 2.0 min on 32 vCPUs (Intel Xeon).", "PBEsol+U single point, 2 runs (12 atoms, 6 k-points, spin-polarised): 12 to 24 s each on 4 vCPUs.", "PBEsol+U search for the lowest filling of the orbitals (12 atoms, 6 k-points, spin-polarised, light settings): 45 s on 4 vCPUs (AMD EPYC).", "Together these used 93 vCPU-minutes."]}}